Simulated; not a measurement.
{"formula": "C13H12AgN3O3", "space_group": "P-1", "property": "effective masses", "method": {"name": "r²SCAN+rVV10 without spin–orbit coupling or phonons, as the bare bands' conductivity masses, averaged over each edge's carriers at 300 K", "program": "The DFT code and BoltzTraP2 26.3.1"}, "notes": ["A carrier's mass is the harmonic mean over directions.", "The distance to the next band is the least at one k-point, among the states within 0.1 eV of the edge.", "Values are capped at 50 mₑ. A heavier mass is only rough, and the interpolation's noise can make it far too light.", "Coordinates of k are in the reciprocal axes of the conventional cell.", "The remaining notes are on the crystal's structure and ground state.", "r²SCAN+rVV10 puts Cu's and Ag's filled d levels too high, so such a compound's gap is typically 0.6 to 1.1 eV too narrow, and can close."], "caution": "Some of these results are doubtful; see the notes after them.", "values": {"electron_mass_mₑ": 5.4, "electron_masses_by_direction_mₑ": {"at 3° from [011]": 2.2, "at 8° from [1−11]": 16, "at 23° from [110]": 30}, "electron_density_of_states_mass_mₑ": 8.1, "effective_density_of_conduction_states_at_300_K_per_cm3": 5.8e+20, "conduction_bottom_at": "near k = (0.33, 0.07, 0)", "distance_to_the_next_conduction_band_eV": 0.03, "hole_mass_mₑ": 12, "hole_masses_by_direction_mₑ": {"along c": 4.0, "at 13° from b": "over 50", "normal to the bc plane": "over 50"}, "hole_density_of_states_mass_mₑ": 12, "effective_density_of_valence_states_at_300_K_per_cm3": 1.1e+21, "valence_top_at": "zone-boundary point k = (0, 0.5, −0.5)", "distance_to_the_next_valence_band_eV": 0.08}, "structure": {"cell": {"a": 7.065, "b": 8.597, "c": 10.981, "alpha": 102.43, "beta": 93.87, "gamma": 109.19}, "sites": [["Ag", "2i", 0.1052, 0.1927, 0.4174], ["C", "2i", 0.0716, 0.3582, 0.6936], ["C", "2i", 0.1011, 0.4783, 0.8064], ["C", "2i", 0.2097, 0.649, 0.8142], ["C", "2i", 0.2283, 0.0684, 0.1454], ["C", "2i", 0.2323, 0.7766, 0.9362], ["C", "2i", 0.2609, 0.0747, 0.0217], ["C", "2i", 0.2567, 0.5619, 0.5998], ["C", "2i", 0.2606, 0.3517, 0.1989], ["C", "2i", 0.2894, 0.6906, 0.7081], ["C", "2i", 0.2945, 0.2295, 0.9892], ["C", "2i", 0.3027, 0.0646, 0.6157], ["C", "2i", 0.2953, 0.3698, 0.079], ["C", "2i", 0.5066, 0.2058, 0.6575], ["O", "2i", 0.2003, 0.0179, 0.7009], ["O", "2i", 0.227, 0.734, 0.0363], ["O", "2i", 0.2397, 1.0027, 0.5], ["N", "2i", 0.1481, 0.3985, 0.5911], ["N", "2i", 0.2271, 0.2047, 0.231], ["N", "2i", 0.2546, 0.936, 0.9259], ["H", "2i", 0.0165, 0.7751, 0.3179], ["H", "2i", 0.0343, 0.44, 0.886], ["H", "2i", 0.2007, 0.952, 0.1751], ["H", "2i", 0.2482, 0.9585, 0.8372], ["H", "2i", 0.2558, 0.4572, 0.2714], ["H", "2i", 0.3194, 0.591, 0.5165], ["H", "2i", 0.3159, 0.2354, 0.8932], ["H", "2i", 0.3179, 0.4909, 0.0567], ["H", "2i", 0.3785, 0.8196, 0.7079], ["H", "2i", 0.3869, 0.8173, 0.4051], ["H", "2i", 0.4325, 0.7794, 0.245], ["H", "2i", 0.4831, 0.3233, 0.6506]], "relaxed_in": "r²SCAN+rVV10", "starting_structure": "a measured one from the Crystallography Open Database"}, "ground_state": {"method": "r²SCAN+rVV10", "program": "dft", "energy_above_hull_meV_per_atom": 218, "magnetic_order": "none"}, "notes_on_the_results": {"notes": ["Holes, whose edge lies at the zone-boundary point k = (0, 0.5, −0.5): 3.99 mₑ along c, 120 at 13° from b and 1700 normal to the bc plane, with a harmonic mean of 11.6. Their density-of-states mass, with all bands and valleys, is 12.3 mₑ. At the edge's own wavevector, the next band lies 0.23 eV lower. Among the states within 0.1 eV of the edge, that vertical distance falls to about 0.08 eV.", "HSE06 puts the valence top at zone-boundary point k = (0.5, −0.5, 0.5), so the holes' masses may differ from these."], "on_the_method": {"known_error": "We have no test on bands as narrow as its electrons' and holes', whose masses depend strongly on the functional, and whose real carriers often hop as small polarons."}}, "run_times": {"this_property": ["r²SCAN+rVV10 single point with band energies, 6 runs (64 atoms, 24 k-points): from 14 s (bands at 1 k-point) to 70 s (bands at 320 k-points) on 16 vCPUs (AMD EPYC), summing to 4.5 min.", "BoltzTraP2, band interpolation and Boltzmann transport (64 atoms, 6 bands, 416 irreducible k-points): 4 s on 4 vCPUs (AMD EPYC).", "Together these used 72 vCPU-minutes."]}}